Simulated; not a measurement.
{"step": "Hf(NH2)Cl* + H* → Hf(NH2)* + HCl*", "face": "HfN(100)", "about": "Part of a network of reactions for the thermal atomic layer deposition of HfN on itself. The slab was cut from the crystal at rev-vdW-DF2's lattice (a = 4.529 Å), and is 6.9 Å thick, with its lowest 50% of atoms held and Hf and N outermost. In rev-vdW-DF2 it had the lowest surface energy of 6 endings with the film's own formula, of 6 low-index faces that aren't polar, each in its smallest cell. In rev-vdW-DF2's tests of this slab with Cl, CO and an adatom, a finer k-mesh than the energies' moved an energy of adsorption by up to 0.02 eV (1.1%), a wider cell (where the site was the same) by 0.01 eV (0.6%), and more held layers by 0.07 eV (3.0%), where the percentages are of those energies' mean size. Its low work function can bring the program's warning of density in the vacuum, but 7.5 Å more vacuum moved the energies of NH₃, NH₂ and Br by at most 0.001 eV (0.1% of their binding). Vibrations are taken on a rigid slab, so by the reduced mass the stretch of a bond to one of its N, other than H's, can be a quarter or more too low.", "method": "Plane-wave PAW DFT in our DFT code. rev-vdW-DF2 made the structures and vibrations, from starts that learned potentials proposed, and r²SCAN+rVV10, optB88-vdW and RPBE are single points on those structures. optB88-vdW is close kin to rev-vdW-DF2, so their agreement shows little, and RPBE has no dispersion, so it binds large fragments too weakly. A star marks what is adsorbed. Each fragment is alone in its cell on a clean face, where a film that grows is crowded and rough. Energies are electronic, with no zero-point energy unless they say so. The slab is Hf40N40, with its lowest 40 atoms held, in a cell of 1.03 nm² by 25 Å, with a dipole correction. Its k-mesh is 2×2 shifted for structures and 3×3 for energies, which are extrapolated from a Gaussian smearing of 0.2 eV. Each energy had a search for lower electronic states. rev-vdW-DF2's also tested for a magnet, and the other methods have spin only where it found one. Wavenumbers are with the slab held still, so by the reduced mass the stretch of a bond to one of its atoms is too low, by up to about half where that atom is much the lighter. Reactants and products are each at their lowest found, and apart, from runs that aren't among those timed here. Atoms count as bonded within 1.22 times the sum of their covalent radii plus 0.1 Å, and hollows of different stacking aren't told apart.", "search": "The learned potential PET-MAD began 36 scans and 80 guesses with the bonds half made, and refined the lowest, which it also tried at 24 other places. Another learned potential climbed from 32 copies of the lowest tops. DFT tried 1 of the lowest paths, and a lower one may exist. Moves between sites and conformers are taken to be faster than the step. One calculator jumped between all these structures, which is the likely cause of any warning on its trajectory's energy.", "known_errors": ["Against 15 barriers of small molecules on Ru, Rh, Ir and NiAl, derived from measurements (three are those of functionals that match molecular beams, one of them RPBE), the mean absolute error was 0.41 eV (46% of the mean size) in rev-vdW-DF2, 0.50 (55%) in r²SCAN+rVV10, 0.35 (39%) in optB88-vdW and 0.16 (18%) in RPBE. On average rev-vdW-DF2 put the 7 from the gas 0.56 eV (77%) too low, the 5 splittings on the surface 0.29 eV (31%) too low and the 3 recombinations 0.28 eV (22%) too high. In rev-vdW-DF2, 29 differences between them of over 0.2 eV (0.87 on average) were 58% off, and 86% had the right sign. So rev-vdW-DF2 missed our pass mark (0.2 eV and 25%, with differences under 50% off and 85% right in sign). RPBE met it. Trends between faces are barely tested. No measured case had a halogen, a precursor or a large ligand, or was on Mo or a silicide.", "In all 26 whole reactions that were checked against tabulated enthalpies (of metal halides, carbonyls and RuO₄), all four methods put the way from the gaseous precursor to the film too far uphill, by a mean 1.6 to 1.9 eV a molecule (47% to 57% of the mean size). Their spread doesn't show this error, and how it's shared among the steps is unknown.", "A random 162 steps were searched again on PET-MAD alone, about three times as hard and from another seed. In rev-vdW-DF2 its top was over 0.1 eV lower (about 14% of a typical barrier) in 24, and that much higher in 11. Only 10 of the lower ones were converged saddles that lead to the products, and those were at most 0.5 eV lower.", "As a test of the program alone, VASP made r²SCAN+rVV10 single points on the same structures for 1099 steps of smaller fragments without spin. Its barriers differed from our DFT code's by a mean 0.004 eV (0.6% of their mean size), and by at most 0.03."], "outcome": "The top is a saddle that was converged on DFT's forces, with a negative curvature along its mode. DFT relaxations from its two sides gave the structures before and after it. Those could stop at 0.05 eV/Å, so either may be a shelf and no true minimum. It's the highest point of a path of several stages, not all of which DFT followed.", "top_above_the_reactants_eV": {"rev-vdW-DF2": 3.7, "r²SCAN+rVV10": 4.07, "optB88-vdW": 3.83, "RPBE": 3.52, "range": "0.55 eV, 15% of their mean size (0.37 eV without RPBE)"}, "rates": {"about": "By transition-state theory, at kT/h over the highest in free energy of the top and the two sides, with no tunnelling, diffusion or count of equivalent paths. Where two fragments meet, a constant is per site, and is to be multiplied by both coverages. The adsorbate's atoms vibrate harmonically on a rigid slab, with imaginary modes and those under 50 cm⁻¹ raised to that, which understates the entropy of what is loosely bound.", "°C": [200, 300, 400], "forward": {"rev-vdW-DF2_zero_point_change_to_the_top_eV": 0.0, "rev-vdW-DF2_prefactor_over_the_top_at_300_°C_per_s": "5.5e+13", "log10_rate_constant_per_s": {"rev-vdW-DF2": [-25.8, -18.9, -14.0], "r²SCAN+rVV10": [-29.7, -22.1, -16.7], "optB88-vdW": [-27.2, -20.0, -14.9], "RPBE": [-23.9, -17.3, -12.6], "range": [5.8, 4.8, 4.1], "range_without_RPBE": [3.9, 3.2, 2.7]}}}, "in_rev-vdW-DF2": {"apart": {"Hf(NH2)Cl*": "Hf to 4 Hf and 1 N; Cl to 1 Hf; N to 1 Hf", "H*": "H to 1 Hf", "Hf(NH2)*": "Hf to 4 Hf and 1 N; N to 1 Hf"}, "along_the_path": {"before": {"eV_against_the_top_on_the_structures_mesh": -0.23, "parting_Hf1–Cl2_Å": 2.55, "forming_Cl2–H6_Å": 1.41, "bonded": "Hf to 4 Hf and 1 N; N to 1 Hf"}, "top": {"eV_against_the_top_on_the_structures_mesh": 0.0, "parting_Hf1–Cl2_Å": 3.4, "forming_Cl2–H6_Å": 1.33, "bonded": "Hf to 4 Hf and 1 N; N to 1 Hf"}, "after": {"eV_against_the_top_on_the_structures_mesh": -0.39, "parting_Hf1–Cl2_Å": 5.39, "forming_Cl2–H6_Å": 1.38, "bonded": "Hf to 4 Hf and 1 N; Cl to 1 Hf; N to 1 Hf"}}, "at_the_top": {"bonds_to_the_slab_Å": {"Hf1–N(s)": [2.07], "Hf1–Hf(s)": [3.09, 3.09, 3.1, 3.11], "N3–Hf(s)": [2.3]}, "own_bonds_Å": {"Hf1–N3": 2.15, "N3–H4": 1.03, "N3–H5": 1.03, "Cl2–H6": 1.33}, "bader_charge_e": -0.04, "bader_charges_e": {"Hf1": 0.79, "Cl2": -0.38, "N3": -1.34, "H4": 0.35, "H5": 0.34, "H6": 0.21}, "work_function_eV": {"clean": 2.87, "with_it": 2.69}, "d_band_centre_of_the_bonded_atoms_when_clean_eV": 1.44, "moment_of_the_cell_μB": 0.67, "largest_move_of_a_slab_atom_Å": 0.13, "wavenumbers_cm-1": "35i 27 38 61 81 137 153 250 272 318 450 463 582 606 1450 2366 3302 3385", "structure_Å": "Hf1 0.00 0.00 2.03; Cl2 1.94 2.32 3.58; N3 1.89 -1.00 2.28; H4 2.65 -0.48 2.74; H5 1.87 -1.95 2.67; H6 2.57 2.71 4.68; Hf(s) -2.07 1.01 -0.05; Hf(s) -1.04 -2.08 -0.04; Hf(s) 2.06 -1.06 -0.02; Hf(s) 1.03 2.04 -0.04; N(s) 0.00 -0.02 -0.04"}}, "notes": ["HCl* has no energy, as it relaxed to Cl* + H*."], "doubts": ["Some of these results are doubtful; see the notes after them."], "notes_on_the_results": {"doubts": ["No minimum was found for HCl on this face, so the barrier leaves out the products. With HCl as a gas they lie 3.89 eV above the reactants in rev-vdW-DF2, and 0.18 eV above this top, so freeing it takes at least that much more."]}, "run_times": ["a search for a fragment's poses with the learned potential PET-MAD (85 atoms): 245 s on 16 vCPUs (Intel Xeon).", "a search for a step's saddles with the learned potential PET-MAD (86 atoms): 1,856 s on 16 vCPUs (Intel Xeon).", "rev-vdW-DF2 search for a saddle and its ends in our DFT code, with the learned potential PET-MAD choosing the steps (86 atoms): 23,260 s on 16 vCPUs (Intel Xeon).", "rev-vdW-DF2 relaxation of a slab in our DFT code (80 atoms): 41 s on 16 vCPUs (AMD EPYC).", "rev-vdW-DF2 single point on a slab in our DFT code, with a search for lower electronic states, 3 runs (80 to 86 atoms): 50 to 866 s each on 16 vCPUs (AMD EPYC, Intel Xeon).", "r²SCAN+rVV10 single point on a slab in our DFT code, with a search for lower electronic states, 2 runs (80 to 86 atoms): 185 to 1,522 s each on 16 vCPUs (AMD EPYC).", "optB88-vdW single point on a slab in our DFT code, with a search for lower electronic states, 2 runs (80 to 86 atoms): 68 to 473 s each on 16 vCPUs (AMD EPYC, Intel Xeon).", "RPBE single point on a slab in our DFT code, with a search for lower electronic states, 2 runs (80 to 86 atoms): 60 to 1,111 s each on 16 vCPUs (AMD EPYC, Intel Xeon).", "searches for saddles and their ends with a learned potential, and not DFT (86 atoms): 34 s on one shared H100.", "rev-vdW-DF2 force constants of an adsorbate by finite differences in our DFT code (86 atoms): 1,640 s on 16 vCPUs (Intel Xeon)."]}